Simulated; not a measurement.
{"formula": "SrMg4Ga4", "space_group": "P4_2/nmc", "property": "relaxed structure and formation energy", "method": {"name": "r²SCAN", "program": "dft", "known_error": "On alloys and other crystals with few anions or none in our tests, it missed measured formation enthalpies by 0.05 eV per atom and volumes by 1.5% on average. Its competing phases and elements may have used any of our builds. Put on one zero, their energies agreed within 0.13 meV per atom in nine of ten, but about one magnetic run in fifty ended in another state."}, "notes": ["A learned potential took the relaxation's first steps, and DFT finished it. No distortion of lower symmetry was looked for, except any that an order of spins or orbitals brings, so the crystal may be unstable against one.", "The hull is built from a list of measured and predicted phases of these elements, in the same method. Most of those were relaxed by a learned potential and then loosely by DFT, which in a few left the potential's cell as it was.", "The states at the Fermi level are averaged over about 0.1 eV.", "The formation energy is relative to fcc Sr (ferromagnetic in r²SCAN, unlike the real metal; the moments lower that metal by about 8 meV per Sr atom), hcp Mg and α-Ga.", "Our list of phases has no other structure of this formula, so none was compared."], "structure": {"origin_choice": 2, "cell": {"a": 6.702, "c": 9.108}, "sites": [["Sr", "2a", 0.75, 0.25, 0.75], ["Mg", "8g", 0.25, -0.002, 0.6287], ["Ga", "8g", 0.25, 0.0647, 0.9274]], "relaxed_in": "r²SCAN", "before_relaxation": {"source": "a calculated one from the Alexandria database", "space_group": "P4_2/nmc", "origin_choice": 2, "cell": {"a": 6.732, "c": 9.222}, "sites": [["Sr", "2a", 0.75, 0.25, 0.75], ["Mg", "8g", 0.25, 0.0022, 0.6369], ["Ga", "8g", 0.25, 0.059, 0.9356]]}}, "values": {"formation_energy_eV_per_atom": -0.234, "energy_above_hull_meV_per_atom": 79, "cohesive_energy_eV_per_atom": 2.46, "band_gap_eV": 0.0, "states_at_fermi_level_per_eV_per_atom": 0.31, "unenhanced_sommerfeld_coefficient_mJ_per_K2_per_mol_of_atoms": 0.73, "density_g_per_cm3": 3.76, "volume_Å3_per_atom": 22.73, "magnetic_order": "none", "dimensions_of_bonding": 3, "is_polar": false, "nearest_neighbours_Å": {"Ga–Ga": 2.48, "Mg–Ga": 2.73, "Sr–Ga": 3.62}, "neighbours": {"Sr": "12 Ga (4 at 3.62 and 8 at 3.92 Å) and 12 Mg (4 at 3.83 and 8 at 3.91 Å)", "Mg": "5 Ga (2 at 2.73, 1 at 2.76 and 2 at 2.79 Å), 4 Mg (2 at 3.23, 1 at 3.32 and 1 at 3.38 Å) and 3 Sr (1 at 3.83 and 2 at 3.91 Å)", "Ga": "1 Ga at 2.48 Å, 5 Mg (2 at 2.73, 1 at 2.76 and 2 at 2.79 Å) and 3 Sr (1 at 3.62 and 2 at 3.92 Å) [2 more Ga at 3.71 Å]"}, "lowest_mixture_of_other_formulas": [{"formula": "SrMgGa3", "space_group": "I-4m2", "share_of_atoms": 0.476, "formation_energy_eV_per_atom": -0.46, "structure_is_by_analogy": true}, {"formula": "Mg5Ga2", "space_group": "Ibam", "share_of_atoms": 0.444, "formation_energy_eV_per_atom": -0.142, "structure_is_from": "the Materials Project"}, {"formula": "SrMg2Ga2", "space_group": "I4/mmm", "share_of_atoms": 0.079, "formation_energy_eV_per_atom": -0.39, "structure_is_from": "OQMD"}], "energy_above_that_mixture_meV_per_atom": 79}, "notes_on_the_results": {"notes": ["No moments survive from a start with parallel spins."]}, "run_times": {"relaxation_and_ground_state": ["The learned potential PET-MAD, first guess at the structure, which DFT may not use (18 atoms): 11 s on 4 vCPUs (AMD EPYC).", "r²SCAN single point, 2 runs (18 atoms): 9 s (96 k-points, light settings) and 14 s (36 k-points, spin-polarised) on 4 vCPUs (AMD EPYC).", "r²SCAN single point, 2 runs (18 atoms): 12 s (216 k-points) and 16 s (96 k-points, spin-polarised, light settings) on 16 vCPUs (Intel Xeon).", "r²SCAN relaxation (18 atoms, 96 k-points, 5 steps): 23 s on 16 vCPUs (Intel Xeon).", "r²SCAN single point with band energies (18 atoms, 108 k-points, bands at 78 k-points): 41 s on 16 vCPUs (Intel Xeon).", "Together these used 27 vCPU-minutes."]}}